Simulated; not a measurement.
{"material": "amorphous Hf₅₀Zr₂₉Y₂₁ oxide", "nominal_atomic_percent": {"Hf": 17.27, "O": 65.46, "Y": 7.25, "Zr": 10.02}, "how_its_cells_were_made": "The learned potential PET-MAD-S 1.6 cooled 6 melts of about 100 atoms (starting temperature 4300 to 4400 K) at 95 to 290 K/ps, with its pressure corrected to DFT's, to 45% of their starting temperature, and then to 300 K in a few ps. VASP, in r²SCAN+rVV10 without spin, then relaxed each glass's atoms and volume at 0 K. Springs kept the hot anions from pairing. So fast a quench leaves more disorder than a real glass has, and the composition may really crystallise or unmix.", "cell": "Number 6 of 6. One cell's values scatter about the glass's.", "atoms_in_the_cell": {"Hf": 17, "O": 66, "Y": 8, "Zr": 10}, "structure": {"method": "A learned potential's quench, last relaxed in r²SCAN+rVV10 by our DFT code.", "cubic_cell_side_angstrom": 10.985, "positions_angstrom": {"Hf": [[2.14, 4.73, 6.58], [3.45, 4.96, 3.67], [5.63, 2.54, 0.95], [5.66, 2.19, 7.3], [7.41, 9.84, 7.42], [2.5, 1.37, 2.91], [8.27, 1.97, 9.2], [1.1, 9.56, 3.31], [8.37, 9.81, 4.25], [5.92, 5.65, 1.44], [2.91, 7.44, 1.27], [6.86, 3.56, 3.74], [0.2, 5.93, 3.22], [9.69, 9.23, 9.65], [1.61, 3.94, 1.02], [7.9, 6.73, 5.07], [3.0, 1.96, 9.16]], "O": [[9.89, 2.01, 1.35], [2.11, 5.61, 2.03], [1.79, 10.67, 1.66], [0.99, 7.74, 2.49], [7.75, 8.97, 9.32], [6.75, 10.1, 3.02], [9.41, 0.49, 10.18], [6.95, 0.78, 8.1], [1.9, 9.2, 5.04], [0.11, 4.65, 10.98], [5.0, 3.98, 2.54], [0.47, 9.8, 10.49], [4.02, 0.93, 7.57], [5.53, 6.32, 8.64], [1.09, 10.97, 6.84], [2.93, 8.9, 7.59], [2.04, 2.88, 7.36], [9.01, 0.52, 3.34], [3.65, 9.06, 2.24], [9.6, 5.97, 1.89], [0.85, 1.73, 9.31], [6.04, 7.36, 5.39], [9.5, 10.22, 7.79], [7.32, 6.25, 10.92], [9.64, 7.23, 10.27], [6.88, 5.55, 3.69], [3.34, 0.94, 4.69], [8.17, 5.48, 6.77], [4.39, 3.39, 8.35], [5.93, 2.55, 5.33], [0.19, 5.08, 7.27], [6.97, 3.32, 8.24], [10.94, 3.95, 2.57], [4.33, 6.34, 0.22], [2.5, 3.31, 3.01], [0.72, 0.74, 3.69], [0.08, 2.79, 5.44], [4.34, 1.66, 10.65], [5.69, 8.97, 7.91], [3.93, 4.99, 5.6], [8.84, 3.81, 10.0], [5.57, 4.23, 10.81], [6.7, 1.84, 2.65], [2.63, 3.88, 10.26], [9.06, 9.37, 0.84], [8.52, 8.51, 6.04], [2.64, 10.98, 9.88], [3.7, 8.77, 10.64], [7.43, 4.07, 1.68], [9.88, 5.87, 4.76], [9.51, 2.58, 7.57], [4.32, 6.54, 2.79], [5.87, 10.26, 0.29], [8.22, 7.92, 3.42], [2.79, 5.91, 8.04], [7.16, 1.82, 10.9], [4.63, 9.66, 5.19], [4.35, 1.01, 2.14], [1.77, 7.23, 10.53], [0.27, 8.22, 8.42], [10.38, 9.39, 4.27], [1.71, 1.99, 0.97], [7.22, 10.79, 5.59], [6.41, 7.68, 1.54], [1.61, 5.44, 4.68], [8.72, 3.29, 4.45]], "Y": [[0.32, 6.13, 9.35], [5.43, 8.35, 3.45], [5.54, 0.58, 4.17], [7.5, 5.27, 8.95], [7.87, 0.22, 1.27], [4.57, 7.44, 6.93], [5.87, 8.27, 10.16], [10.89, 9.12, 6.43]], "Zr": [[0.36, 1.76, 7.26], [10.22, 2.08, 3.54], [2.05, 9.0, 9.4], [3.96, 10.66, 0.56], [4.12, 5.08, 9.52], [9.68, 4.25, 6.14], [0.37, 0.74, 0.06], [3.14, 10.48, 6.2], [8.5, 7.5, 1.18], [9.34, 4.03, 0.96]]}}, "density": {"method": "The volume that VASP's r²SCAN+rVV10 gave after the learned potential's quench.", "known_error": "It was 4% from the measured density (root mean square) in 45 oxide glasses and dense films.", "g_per_cm3": 7.16}, "thermal_conductivity": {"method": "Calculated by the harmonic theory of Allen and Feldman, in r²SCAN+rVV10 without spin, by our plane-wave PAW DFT code. That relaxed the cell's atoms again at its volume, to 0.003 eV/Å, and found its force constants by perturbation theory, at 500 eV and Γ. They were interpolated to 4×4×4 wavevectors, with the long-ranged forces of the Born charges. A mode's diffusivity sums its couplings to the others by the heat flux, and we gave that sum's delta function a Gaussian's standard deviation of 1.1 meV, which is four spacings of the lower half of the modes. The modes have Bose–Einstein statistics, and the structure is frozen at every temperature. Anharmonicity, the long free paths of sound waves, any electrons' heat and a film's interfaces are left out.", "known_error": "It usually reads low, and it failed its check on films. For about 55 bulk oxide glasses at room temperature, it gave a median 0.8 of the measured value, and 0.65 to 1.1 for eight in ten. About a quarter of those were measured as diffusivities, which we multiplied by our own heat capacities. For 19 oxide and nitride films the median was 0.8 too, but that range was 0.5 to 1.6, and it predicted the changes between one laboratory's films no better than assuming none. In–Zn and In–Ga–Zn oxides read 0.45 to 0.75, and no oxide of Hf or Zr could be checked. Other temperatures are nearly unchecked, and the cold values can be much lower still, as Si₃N₄'s was at 100 K.", "at_300_k_w_per_m_k": 0.873, "along_x_y_and_z_at_300_k_w_per_m_k": [0.895, 0.87, 0.854], "by_temperature_w_per_m_k": {"100 K": 0.437, "150 K": 0.606, "200 K": 0.727, "250 K": 0.813, "300 K": 0.873, "400 K": 0.947, "500 K": 0.987, "600 K": 1.01}}, "dielectric_response": {"method": "Perturbation theory in r²SCAN+rVV10 by our DFT code, on a shifted 2×2×2 mesh, with the ions' part from the harmonic modes at Γ. One soft mode can dominate that part in a cell.", "known_error": "These weren't themselves checked against measurements. In 356 oxide cells both constants were a median 2% above those of a method in VASP, whose static constant erred by about 25% against measured oxides. That one was 1.6 to 1.8 times too high for five of nine films with much La or Zr, and only 0.4 to 0.6 of the four highest measured constants, those of Nb₂O₅, SrTa₂O₆, LaLuO₃ and a bismuth borate.", "electronic_dielectric_constant": 4.26, "static_dielectric_constant": 18.6, "mean_born_charges_e": {"Hf": 4.89, "O": -2.5, "Y": 3.95, "Zr": 5.06}}, "notes_on_the_results": {"remarks": ["1 of the 6 melts showed Bragg peaks at first, and ended amorphous only when cooled again, faster."]}, "run_times": ["r²SCAN+rVV10 relaxation, perturbation theory with a field and Allen–Feldman sums in our DFT code (101 atoms): 681 s on 16 vCPUs (AMD EPYC)."]}